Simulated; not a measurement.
{"material": "amorphous SiO₂/largely crystalline HfO₂ with an oxide layer of 50% Ce and 50% Ti", "family": "dipole layers between amorphous silica and largely crystalline hafnia", "design": {"dopant": "Ti", "codopant": "Ce", "share": 50}, "added_cations_1e14_per_cm2": {"Ce": 3.63, "Ti": 3.63}, "method": "Learned potentials made this structure. NEP89 quenched the two films, and PET-MAD relaxed them, and then, with every mass set to 25 u, melted the middle of the stack at 5000 K, held it at 3200 K for 4.5 ps, cooled it to 1400 K in 9 ps and then to 100 K, and relaxed it. r²SCAN at 500 eV (PAW, Γ point, dipole correction) then relaxed it for up to 12 steps, towards 0.12 eV/Å. Atoms tagged 0 stayed where the potentials put them, and those tagged 2 moved as one body. The undoped stacks' and crystalline oxides' values were calculated beforehand in the DFT code, with the same PAW files. A threshold shift is the vacuum step of a blank, which is the same stack with a layer of HfO₂, less this stack's.", "check_against_measurements": "This method missed its check: for six elements, differences between mean shifts were 0.32 V off, where 0.25 was allowed and predicting no change gives 0.44. That supports a large change's direction, and not its size. The other quantities are unchecked. No measured shift was compared for Ce. Measured with Ti alone, in other stacks: about +0.25 V for 1 nm of its oxide (Maeng et al., Applied Physics Letters 96, 082905, 2010).", "limits": "There is no silicon channel, gate metal or fixed charge, and the layer was put at the interface by hand. The potentials have no explicit long-range electrostatics. PET-MAD's energies favour large dipoles more than r²SCAN's do, so it probably exaggerates differences between layers. The slab's free faces can set its gap. The melt's height is fixed by an assumed volume for each oxide, which the added thickness mostly repeats.", "note": "This is one small glass. Its step scatters from glass to glass by 0.6 to 1.2 V, depending on the layer, so only the mean of many is a prediction. A state's shares are as the DFT code divides it among the atoms, and another division would give other shares.", "zero_of_the_shifts": "The blank only adds HfO₂ to HfO₂, which should shift nothing, yet its vacuum step lies 0.26 ± 0.05 V from that of the stack with no layer, for an unknown cause. So the zero of these shifts is unsure by about that much, and those from the blank were mostly more negative than the measured ones.", "threshold_shift_of_all_cells_V": {"mean": -0.348, "standard_error": 0.055, "cells": 124, "mean_from_the_stack_with_no_layer": -0.085}, "r2SCAN": {"vacuum_step_hafnia_less_silica_eV": -0.324, "slab_gap_eV": 1.546, "highest_filled_state_shares": {"O": 0.95, "Si": 0.0, "Hf": 0.05, "Ti": 0.0, "Ce": 0.0}, "lowest_empty_state_shares": {"O": 0.03, "Si": 0.0, "Hf": 0.0, "Ti": 0.0, "Ce": 0.96}, "threshold_shift_V": -0.703, "largest_force_left_eV_per_angstrom": 0.116, "dopants": {"Ce": {"effective_coordination_number": 4.98, "oxygen_bond_angstrom": 2.22, "share_of_its_oxygens_on_Si": 0.32, "share_of_its_oxygens_on_Hf": 0.5}, "Ti": {"effective_coordination_number": 4.6, "oxygen_bond_angstrom": 1.89, "share_of_its_oxygens_on_Si": 0.29, "share_of_its_oxygens_on_Hf": 0.47}}, "Si_O_Si_bridges": 43, "oxygens_on_one_Si": 10, "O_O_bonds": 0}, "structure_from_the_learned_potentials": {"cell_angstrom": [10.5, 10.5, 29.0], "elements": "O Si O Si O O O O O O Si O Si O O O O Si O Si O O O Si O O Si O O O O Si Si Si O O Si O Si O O O O O O O Si Si Si O Si O Si Si O Si O O O O Si O Si Si O O O O O O Si O O Hf O O O O O O O Hf O O Hf O O Hf Hf Hf Hf O O O O O Hf O O O O O Hf O Hf Hf Hf O Hf O Hf Hf O O O Hf O Hf Hf O O O O Hf O O O O O O Hf O O Hf O O Hf O O Hf Hf O O O Ti Ti O O O Ce Ce O O O O O Ti O Ce O O O O O Ce Ti O O", "tags": "100011000101101101011011100110011111000111001110001001111000010000000100112112122211122211122211212112212121122112112112212212222112221121122211111111111111111111111111", "positions_angstrom": [[0.923, 2.958, 10.286], [8.499, 0.38, 6.357], [6.005, 5.307, 7.949], [9.253, 5.872, 6.892], [7.668, 9.3, 11.983], [7.209, 3.718, 9.439], [2.183, 1.842, 8.138], [8.112, 10.235, 7.8], [0.698, 2.908, 6.218], [6.414, 9.106, 9.523], [9.8, 2.844, 7.065], [7.978, 7.169, 10.496], [0.959, 1.691, 9.243], [5.594, 0.103, 7.331], [4.677, 3.895, 10.068], [4.873, 9.761, 16.234], [1.512, 9.627, 7.806], [6.92, 8.347, 10.916], [10.091, 1.973, 8.401], [9.383, 6.869, 9.768], [5.198, 5.204, 12.304], [7.318, 10.379, 5.345], [6.887, 1.124, 9.608], [5.04, 3.705, 11.697], [1.728, 7.828, 14.455], [7.854, 5.862, 6.06], [1.434, 7.113, 6.043], [3.164, 7.082, 12.331], [2.528, 8.579, 9.785], [1.994, 0.681, 5.777], [9.397, 4.352, 7.431], [1.136, 9.134, 10.486], [1.662, 1.272, 15.2], [3.899, 3.173, 14.325], [10.435, 8.101, 10.07], [4.845, 7.044, 14.266], [5.011, 2.874, 6.142], [5.503, 6.865, 5.842], [4.252, 7.87, 5.85], [5.658, 7.68, 11.694], [6.904, 8.336, 14.657], [1.5, 0.576, 13.753], [9.069, 6.907, 8.156], [4.816, 9.271, 5.134], [1.376, 9.029, 12.063], [3.967, 2.966, 12.675], [7.375, 2.448, 10.421], [2.5, 8.381, 8.198], [2.096, 2.129, 6.533], [8.59, 2.023, 6.335], [4.726, 6.727, 12.639], [5.71, 4.23, 5.561], [5.738, 3.947, 8.826], [10.143, 3.871, 10.889], [8.95, 2.641, 10.837], [2.455, 8.372, 13.108], [0.885, 0.287, 10.154], [1.685, 7.072, 7.662], [0.053, 6.23, 5.924], [9.991, 10.393, 6.051], [1.025, 9.971, 6.276], [6.394, 2.774, 11.689], [6.66, 10.376, 8.513], [6.28, 5.552, 6.348], [3.852, 8.416, 7.317], [5.303, 1.534, 5.26], [3.381, 3.003, 6.108], [5.571, 2.79, 7.687], [1.128, 8.597, 5.448], [9.805, 0.045, 18.21], [5.718, 0.02, 5.708], [2.946, 6.941, 5.357], [7.931, 4.952, 16.042], [8.147, 9.196, 17.764], [6.437, 9.334, 22.046], [8.413, 7.994, 19.431], [1.185, 0.186, 20.092], [6.434, 4.088, 22.048], [2.937, 3.075, 18.196], [8.187, 3.762, 23.858], [8.186, 9.013, 23.859], [4.684, 5.202, 22.341], [1.223, 0.485, 16.542], [6.548, 0.155, 18.128], [9.877, 1.451, 19.756], [9.935, 9.336, 22.043], [1.193, 1.319, 23.806], [8.185, 10.451, 22.333], [1.159, 4.094, 18.63], [3.023, 1.662, 19.749], [8.226, 3.939, 17.808], [9.938, 1.361, 21.852], [4.687, 1.319, 23.805], [2.933, 4.089, 22.048], [8.638, 7.624, 16.581], [0.683, 5.963, 15.894], [4.687, 10.45, 22.334], [3.135, 0.264, 18.303], [1.184, 3.76, 23.866], [8.198, 2.738, 19.555], [4.799, 0.18, 20.161], [6.436, 6.612, 21.856], [2.935, 7.866, 23.438], [8.169, 5.609, 20.333], [2.935, 2.613, 23.433], [4.674, 4.246, 18.392], [9.936, 2.615, 23.434], [2.634, 5.553, 18.164], [1.426, 9.607, 18.256], [1.181, 9.013, 23.86], [1.186, 5.2, 22.341], [9.891, 6.636, 19.777], [0.501, 8.517, 16.865], [2.938, 1.366, 21.846], [8.173, 0.298, 20.268], [2.893, 6.918, 19.65], [4.681, 3.76, 23.862], [6.535, 6.806, 19.702], [4.74, 9.427, 18.417], [9.939, 4.085, 22.047], [8.178, 1.323, 23.803], [1.191, 5.438, 20.232], [1.192, 6.572, 23.81], [1.184, 10.452, 22.333], [1.043, 7.945, 19.569], [2.94, 6.616, 21.854], [2.934, 9.34, 22.051], [9.935, 6.611, 21.856], [8.187, 6.571, 23.811], [9.864, 5.175, 18.346], [6.49, 1.553, 19.699], [6.434, 1.362, 21.847], [4.687, 9.009, 23.859], [6.436, 7.863, 23.438], [4.651, 5.471, 20.044], [1.165, 2.714, 20.058], [9.936, 7.868, 23.435], [10.225, 2.619, 17.938], [4.726, 7.967, 19.882], [6.434, 2.614, 23.431], [8.188, 5.201, 22.338], [4.686, 6.569, 23.816], [3.053, 8.239, 17.988], [4.768, 2.736, 19.949], [9.744, 1.271, 16.536], [10.344, 7.576, 15.563], [6.345, 8.042, 17.905], [8.291, 2.424, 16.389], [9.897, 5.346, 10.226], [10.442, 1.671, 12.825], [2.787, 6.234, 15.817], [8.797, 0.808, 13.467], [9.528, 8.517, 14.113], [6.225, 0.173, 14.153], [8.441, 10.439, 16.063], [6.166, 2.844, 17.848], [5.184, 9.201, 14.556], [6.682, 5.343, 18.315], [6.66, 6.457, 16.066], [3.097, 2.005, 15.172], [3.108, 4.548, 14.606], [0.262, 2.204, 15.152], [3.674, 9.37, 13.499], [4.716, 5.488, 16.69], [6.338, 1.402, 15.949], [8.1, 9.534, 13.78], [5.394, 3.04, 14.937], [10.433, 3.84, 12.458]]}, "structure_after_r2SCAN": {"cell_angstrom": [10.5, 10.5, 29.0], "elements": "O Si O Si O O O O O O Si O Si O O O O Si O Si O O O Si O O Si O O O O Si Si Si O O Si O Si O O O O O O O Si Si Si O Si O Si Si O Si O O O O Si O Si Si O O O O O O Si O O Hf O O O O O O O Hf O O Hf O O Hf Hf Hf Hf O O O O O Hf O O O O O Hf O Hf Hf Hf O Hf O Hf Hf O O O Hf O Hf Hf O O O O Hf O O O O O O Hf O O Hf O O Hf O O Hf Hf O O O Ti Ti O O O Ce Ce O O O O O Ti O Ce O O O O O Ce Ti O O", "tags": "100011000101101101011011100110011111000111001110001001111000010000000100112112122211122211122211212112212121122112112112212212222112221121122211111111111111111111111111", "positions_angstrom": [[0.948, 2.992, 10.253], [8.499, 0.38, 6.357], [6.005, 5.307, 7.949], [9.253, 5.872, 6.892], [7.79, 9.358, 11.822], [7.222, 3.716, 9.398], [2.183, 1.842, 8.138], [8.112, 10.235, 7.8], [0.698, 2.908, 6.218], [6.414, 9.09, 9.475], [9.8, 2.844, 7.065], [8.002, 7.158, 10.473], [0.964, 1.709, 9.229], [5.594, 0.103, 7.331], [4.681, 3.904, 10.052], [5.171, 9.89, 15.961], [1.512, 9.627, 7.806], [6.978, 8.373, 10.854], [10.091, 1.973, 8.401], [9.414, 6.91, 9.749], [5.262, 5.257, 12.224], [7.318, 10.379, 5.345], [6.927, 1.127, 9.605], [5.1, 3.741, 11.659], [1.958, 8.169, 14.511], [7.854, 5.862, 6.06], [1.434, 7.113, 6.043], [3.206, 7.1, 12.379], [2.549, 8.591, 9.777], [1.994, 0.681, 5.777], [9.397, 4.352, 7.431], [1.164, 9.162, 10.474], [2.002, 1.219, 14.977], [4.098, 3.212, 14.268], [10.447, 8.157, 10.045], [5.015, 7.111, 14.17], [5.011, 2.874, 6.142], [5.503, 6.865, 5.842], [4.252, 7.87, 5.85], [5.698, 7.738, 11.621], [7.107, 8.438, 14.377], [1.882, 0.669, 13.474], [9.069, 6.907, 8.156], [4.816, 9.271, 5.134], [1.451, 9.05, 12.033], [4.03, 2.998, 12.62], [7.431, 2.466, 10.397], [2.5, 8.381, 8.198], [2.096, 2.129, 6.533], [8.59, 2.023, 6.335], [4.799, 6.778, 12.574], [5.71, 4.23, 5.561], [5.738, 3.947, 8.826], [10.178, 3.952, 10.846], [8.997, 2.736, 10.806], [2.604, 8.51, 13.055], [0.917, 0.32, 10.151], [1.685, 7.072, 7.662], [0.053, 6.23, 5.924], [9.991, 10.393, 6.051], [1.025, 9.971, 6.276], [6.455, 2.824, 11.655], [6.66, 10.376, 8.513], [6.28, 5.552, 6.348], [3.852, 8.416, 7.317], [5.303, 1.534, 5.26], [3.381, 3.003, 6.108], [5.571, 2.79, 7.687], [1.128, 8.597, 5.448], [10.08, 0.248, 17.926], [5.718, 0.02, 5.708], [2.946, 6.941, 5.357], [8.227, 4.955, 15.734], [8.565, 9.205, 17.389], [6.821, 9.507, 21.75], [8.774, 8.113, 19.104], [1.525, 0.336, 19.778], [6.819, 4.26, 21.751], [3.313, 3.215, 17.931], [8.572, 3.934, 23.562], [8.571, 9.186, 23.562], [5.069, 5.375, 22.044], [1.502, 0.305, 16.202], [6.936, 0.228, 17.819], [10.225, 1.629, 19.474], [10.32, 9.509, 21.746], [1.578, 1.492, 23.509], [8.57, 10.623, 22.036], [1.521, 4.217, 18.36], [3.387, 1.785, 19.452], [8.63, 4.084, 17.51], [10.323, 1.534, 21.555], [5.072, 1.492, 23.509], [3.318, 4.262, 21.752], [8.823, 7.599, 16.159], [0.948, 6.116, 15.649], [5.072, 10.622, 22.037], [3.458, 0.366, 18.023], [1.568, 3.932, 23.569], [8.558, 2.887, 19.239], [5.18, 0.319, 19.84], [6.82, 6.785, 21.56], [3.32, 8.038, 23.141], [8.565, 5.769, 20.031], [3.32, 2.785, 23.136], [5.072, 4.325, 18.156], [10.321, 2.788, 23.137], [2.944, 5.705, 17.878], [1.727, 9.681, 18.043], [1.566, 9.185, 23.563], [1.57, 5.373, 22.044], [10.28, 6.793, 19.479], [0.363, 8.524, 17.003], [3.323, 1.538, 21.549], [8.548, 0.469, 19.988], [3.27, 7.046, 19.382], [5.066, 3.932, 23.565], [6.918, 6.928, 19.394], [5.096, 9.547, 18.12], [10.324, 4.257, 21.75], [8.563, 1.495, 23.506], [1.561, 5.579, 19.94], [1.576, 6.745, 23.513], [1.569, 10.625, 22.036], [1.467, 8.097, 19.415], [3.325, 6.788, 21.557], [3.319, 9.513, 21.754], [10.32, 6.784, 21.559], [8.572, 6.744, 23.515], [10.235, 5.315, 18.055], [6.873, 1.65, 19.401], [6.819, 1.535, 21.55], [5.072, 9.182, 23.562], [6.821, 8.036, 23.141], [5.032, 5.614, 19.752], [1.536, 2.856, 19.786], [10.321, 8.04, 23.138], [10.63, 2.754, 17.628], [5.083, 8.106, 19.569], [6.818, 2.787, 23.134], [8.572, 5.374, 22.042], [5.071, 6.742, 23.519], [3.354, 8.346, 17.673], [5.141, 2.863, 19.687], [10.076, 1.332, 16.297], [10.616, 7.688, 15.385], [6.688, 8.124, 17.585], [8.625, 2.446, 16.182], [9.97, 5.406, 10.163], [10.769, 1.796, 12.655], [3.101, 6.354, 15.666], [9.149, 0.804, 13.183], [9.779, 8.491, 13.851], [6.492, 0.328, 13.905], [8.802, 10.458, 15.697], [6.496, 2.903, 17.572], [5.458, 9.369, 14.279], [7.061, 5.42, 18.036], [6.93, 6.485, 15.75], [3.417, 1.97, 15.101], [3.259, 4.546, 14.579], [0.651, 2.212, 14.95], [3.912, 9.449, 13.242], [5.03, 5.555, 16.459], [6.656, 1.504, 15.73], [8.401, 9.581, 13.59], [5.633, 3.154, 14.759], [10.54, 3.966, 12.396]]}, "run_times": ["melt and quench of 2 cells with the learned potential PET-MAD, 64 runs (168 atoms): 2,435 to 5,540 s each on 4 vCPUs (AMD EPYC, Intel Xeon).", "r²SCAN relaxation, 128 runs (168 atoms): 388 to 6,854 s each on 16 vCPUs (AMD EPYC, Intel Xeon).", "HSE06 single point, 3 runs (168 atoms): 588 to 840 s each on 16 vCPUs (AMD EPYC)."]}